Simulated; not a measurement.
{"formula": "CuMgO2", "space_group": "I4_1/amd", "property": "orbital make-up of the electronic states", "method": {"name": "r²SCAN+U (U = 3 eV on Cu), with Löwdin's projections of the states", "program": "our DFT code", "known_error": "In our tests on eleven compounds of Cr to Ni, VASP's U, which acts on other orbitals than our DFT code's, gave the d states 1 to 9 points more of the valence edge, in one made the lowest empty state another band's, and moved the d states' centre up by up to 0.4 eV and the anion's p down by up to 0.6 in the five where those were compared, while another choice of orbitals often changes a share by 10 to 60% of itself."}, "notes": ["Our DFT code projects the states on free atoms' orbitals, made orthogonal by Löwdin's method, and our own script averages over energy, so counts and shares are approximate.", "A shell's centre is the mean energy of the middle 80% of its filled states, over all its element's atoms, and its marks are the means around their 10% and 90% points. Its count includes its share of the bonds, so a formally empty shell has one too.", "What a shell has below the lowest energy that is counted, as in the 2s bands of N, O and F, is left out, so its count can be short.", "Energies are from the valence-band top, and states are counted down to −12 eV. A shell may have gaps between its marks, so its centre is a mean and needn't be a level. Weight in a distant band can pull a mark far out, and the centre too.", "The U lowers the filled states of the shell that it acts on and raises the empty ones, so these figures depend on its size.", "The shares of the highest filled and the lowest empty state are means over any states that are degenerate with them. Those within 0.3 eV can differ, since a flatter band nearby can outweigh that state.", "The rest of the states lies in shells that aren't named, such as most elements' outer s, or in no orbital, as between the atoms. Most metals' empty p shells aren't projected on, so their neighbours' counts and shares take in part of that weight.", "The remaining notes are on the crystal's structure and ground state.", "In our tests on ten oxides and oxychlorides of divalent Cu, the gap in r²SCAN with a U missed measured ones by 0.4 eV on average, and was from 1.0 too narrow to 0.4 too wide.", "r²SCAN+U can choose the wrong magnetic order, or give one to a crystal that really has none."], "caution": "The crystal's structure or ground state is in some doubt; see the notes after the results.", "values": {"filled_shells": {"Cu 3d": {"electrons_per_atom": 9.2, "centre_eV": -3.5, "lower_mark_eV": -5.6, "upper_mark_eV": -1.5}, "O 2p": {"electrons_per_atom": 5.4, "centre_eV": -2.8, "lower_mark_eV": -5.4, "upper_mark_eV": -0.7}}, "shares_within_0.3_eV_of_the_valence_band_top_percent": {"O 2p": 76, "Cu 3d": 21, "the rest": 3}, "shares_within_0.3_eV_of_the_conduction_band_bottom_percent": {"Cu 3d": 65, "O 2p": 29, "the rest": 6}, "shares_of_the_highest_filled_state_percent": {"O 2p": 75, "Cu 3d": 22, "the rest": 3}, "shares_of_the_lowest_empty_state_percent": {"Cu 3d": 67, "O 2p": 25, "the rest": 8}}, "structure": {"origin_choice": 2, "cell": {"a": 5.693, "c": 9.537}, "sites": [["Cu", "8c", 0, 0, 0], ["Mg", "8d", 0, 0, 0.5], ["O", "16h", 0, 0.0121, 0.7227]], "relaxed_in": "r²SCAN+U (U = 3 eV on Cu)", "starting_structure": "a calculated one from the Alexandria database"}, "ground_state": {"method": "r²SCAN+U", "program": "our DFT code", "energy_above_hull_meV_per_atom": 31, "magnetic_order": "antiferromagnetic"}, "notes_on_the_results": {"notes": ["The remaining notes are on the crystal's structure and ground state.", "The electrons with a U may settle in several states, and this is the lowest that a search found in this cell."]}, "run_times": {"this_property": ["Our DFT code, r²SCAN+U single point with density of states (16 atoms, 6×6×6 k-mesh, 12×12×12 k-mesh for the density of states, spin-polarised): 46 s on 16 vCPUs (AMD EPYC)."]}}